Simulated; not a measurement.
{"formula": "Ti4MnCo3", "space_group": "P4/mmm", "property": "optical response and colour of a metal", "method": {"name": "r²SCAN", "program": "dft", "known_error": "In our tests on 21 metals, its reflectance near 633 nm missed the measured one by 4 percentage points in the median, but by 19 to 28 in copper, TiN and AuAl₂, and in an earlier test by 38 in VN."}, "notes": ["The spectrum is that of independent particles, without local fields or spin–orbit coupling. The free electrons' damping isn't calculated, but taken as 0.1 eV. The transitions between bands are smeared by 0.1 eV, and their lifetimes, which would smooth peaks and dips, are left out.", "A reflectance is a flat surface's at normal incidence, and the colour is that of its mirror reflection in daylight. They and ε are means over polarisations. The film is free-standing and has that mean ε, and the sunlight is AM1.5G. The sphere is far smaller than the wavelength, and a value for a range is a mean over photon energy.", "These are the figures of the magnetic order that is given, and can change much with that order. The plasma energy and colour can be far off if the moments are false.", "The lowest plasmon is taken as the first energy at which ε₁ rises through zero with an ε₂ under 2, or under 5 if that zero is sharp. The strongest peak of energy loss can lie far higher. Over 8 eV ε₁ often grazes zero, so the plasmon can be many eV wide, and another zero could have counted. Its energy hasn't been tested against measurement.", "The remaining notes are on the crystal's structure and ground state.", "r²SCAN can give a metal moments that are too large, or that the real one lacks, and can choose the wrong order."], "structure": {"cell": {"a": 2.974, "c": 11.937}, "sites": [["Ti", "2g", 0, 0, 0.12], ["Ti", "2g", 0, 0, 0.3734], ["Mn", "1c", 0.5, 0.5, 0], ["Co", "1d", 0.5, 0.5, 0.5], ["Co", "2h", 0.5, 0.5, 0.251]], "relaxed_in": "r²SCAN", "starting_structure": "a calculated one from the Alexandria database"}, "values": {"unscreened_plasma_energy_of_free_electrons_eV": 3.78, "least_unscreened_plasma_energy_over_polarisations_eV": 3.46, "polarisation_of_plasmon_and_onset": "across c", "lowest_plasmon_eV": 15.91, "interband_onset_eV": null, "reflectance_percent": {"450 nm": 56, "550 nm": 53, "633 nm": 53, "650 nm": 53}, "permittivity_at_633_nm": {"ε1": 14, "ε2": 25}, "interband_ε2": {"0.5 eV": 40, "0.75 eV": 21, "1 eV": 14, "1.25 eV": 17, "1.5 eV": 22, "2 eV": 25, "3 eV": 28, "5 eV": 9.8}, "colour_CIELAB": {"L*": 78, "a*": 1, "b*": -3, "C*": 3}, "sunlight_absorbed_by_an_opaque_piece_percent": 46, "daylight_through_a_10_nm_film_percent": 16, "width_of_hyperbolic_range_eV": 0.0, "absorption_of_a_small_sphere_in_water_um2_per_um3": {"400 to 700 nm": 7.7, "700 to 1350 nm": 4.2}, "mean_interband_ε2_from_800_to_2500_nm": 20}, "ground_state": {"method": "r²SCAN", "program": "dft", "energy_above_hull_meV_per_atom": 0, "magnetic_order": "ferromagnetic"}, "notes_on_the_results": {"notes": ["The free electrons' plasma energy is 3.78 eV (3.9 across c and 3.5 along c). The plasmon is given for light polarised across c, where the crystal conducts best. That polarisation's ε₁ first rises through zero at 0.85 eV, but with an ε₂ of 17 that is too damped to count as a plasmon. The lowest zero that is sharp, or has little loss, is the plasmon at 15.91 eV.", "Up to 8 eV, the mean ε₂ of the transitions between bands has a local peak of 29 at 2.8 eV. For light polarised across c, the ε₂ of the transitions between bands is already over 1 at 0.3 eV, the lowest energy that is looked at, so no onset is given. A clear window, in which it stays under 1 just above the plasmon, is looked for only where the plasmon lies under 5 eV.", "At 633 nm, depending on the polarisation, it reflects 54% across c and 51% along c, a contrast of 2 points by the unrounded values.", "Between 0.5 and 5 eV, a small sphere of it in water absorbs with its most prominent peak at 1.00 eV, where its cross-section for each volume is 5.2 μm² per μm³ and ε is −2.8 + 15i for the polarisation that absorbs most. By 5 eV that cross-section has risen further, to 47. The sphere's plasmon needs ε₁ near −3.5 and a small ε₂.", "From 0.86 eV to 1.03 eV, ε₁ is negative for one polarisation and positive for another, and that is the widest of several such stretches. But to count as hyperbolic it has to be larger in size than ε₂ in both, and no such range is 0.05 eV wide. Within that stretch it comes nearest at 0.95 eV, where ε is 5.9 + 16i across c and −6.9 + 17i along c."]}, "run_times": {"this_property": ["r²SCAN single point with independent-particle optics (8 atoms, 864 k-points, 432-point k-mesh for the optics, 135 bands, k·p interpolation between the k-points, spin-polarised): 3.0 min on 4 vCPUs (AMD EPYC)."]}}